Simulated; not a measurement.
{"material": "amorphous La₅₃Te₄₇ oxide", "nominal_atomic_percent": {"La": 19.38, "O": 63.44, "Te": 17.18}, "how_its_cells_were_made": "The learned potential PET-MAD-S 1.6 cooled 6 melts of about 101 atoms (starting temperature 3400 to 3800 K) at 75 to 250 K/ps, with its pressure corrected to DFT's, to 45% of their starting temperature, and then to 300 K in a few ps. VASP, in r²SCAN+rVV10 without spin, then relaxed each glass's atoms and volume at 0 K. Springs kept the hot anions from pairing. So fast a quench leaves more disorder than a real glass has, and the composition may really crystallise or unmix.", "cell": "Number 2 of 6. One cell's values scatter about the glass's.", "atoms_in_the_cell": {"La": 20, "O": 66, "Te": 18}, "structure": {"method": "A learned potential's quench, last relaxed in r²SCAN+rVV10 by our DFT code.", "cubic_cell_side_angstrom": 12.097, "positions_angstrom": {"La": [[1.73, 11.47, 3.34], [10.96, 1.19, 3.18], [7.88, 6.79, 1.98], [5.32, 1.59, 8.21], [5.02, 10.0, 9.93], [9.39, 1.31, 8.75], [7.86, 0.1, 0.92], [4.83, 9.87, 2.57], [1.95, 0.44, 9.38], [11.07, 2.83, 12.05], [8.97, 8.48, 10.89], [10.78, 5.15, 8.74], [4.58, 1.6, 3.96], [6.16, 6.59, 8.39], [2.21, 3.87, 2.47], [11.01, 5.05, 3.56], [1.92, 9.61, 11.96], [10.91, 9.48, 2.08], [4.01, 10.55, 6.31], [8.02, 4.3, 5.95]], "O": [[2.75, 3.85, 0.08], [8.13, 5.17, 3.75], [5.53, 0.2, 2.03], [3.42, 11.48, 10.98], [6.0, 4.86, 9.95], [8.54, 11.82, 6.98], [3.76, 8.51, 4.48], [11.65, 7.27, 2.95], [9.89, 7.48, 8.15], [3.95, 11.32, 4.18], [9.35, 11.3, 3.02], [6.82, 2.55, 4.62], [10.25, 3.05, 7.08], [4.63, 3.07, 2.08], [10.32, 0.77, 10.95], [7.12, 8.66, 9.16], [1.79, 9.07, 6.91], [6.54, 4.92, 1.16], [6.75, 7.57, 11.93], [5.88, 11.43, 11.69], [7.29, 2.36, 9.6], [11.65, 9.33, 11.84], [1.46, 9.09, 2.22], [2.33, 1.63, 3.36], [5.77, 7.49, 2.97], [10.2, 5.74, 6.02], [9.46, 7.87, 0.85], [4.62, 7.43, 10.12], [11.98, 3.25, 2.16], [4.31, 8.76, 0.32], [1.01, 2.35, 10.66], [9.51, 10.65, 0.05], [5.53, 4.79, 6.75], [8.63, 10.86, 9.45], [0.67, 11.6, 11.16], [0.12, 4.84, 11.06], [7.64, 2.13, 7.05], [1.07, 5.26, 4.06], [6.79, 2.22, 0.39], [9.48, 4.61, 1.55], [9.56, 3.05, 4.06], [3.95, 4.23, 4.39], [1.4, 7.34, 10.93], [0.61, 3.92, 7.92], [7.15, 10.09, 2.38], [2.11, 6.39, 1.81], [7.71, 6.85, 6.41], [8.24, 4.98, 8.57], [5.84, 0.39, 5.88], [4.32, 8.26, 7.61], [6.2, 9.2, 5.11], [11.95, 10.1, 4.54], [6.18, 10.92, 8.06], [3.23, 11.22, 1.37], [11.96, 11.68, 1.97], [10.67, 6.85, 10.5], [3.88, 2.52, 6.53], [1.69, 11.63, 5.98], [9.35, 1.84, 1.58], [3.49, 2.37, 9.7], [2.63, 9.48, 9.49], [9.84, 3.39, 10.01], [11.26, 0.5, 5.48], [8.98, 8.52, 3.65], [11.99, 1.16, 8.08], [3.88, 11.95, 8.22]], "Te": [[8.31, 3.47, 2.58], [12.04, 6.6, 11.8], [7.76, 4.08, 10.22], [1.45, 7.33, 3.29], [4.39, 0.31, 0.37], [10.98, 11.01, 10.88], [7.6, 0.98, 5.54], [5.33, 7.55, 4.79], [12.03, 11.0, 6.17], [7.88, 10.13, 7.9], [9.5, 7.49, 6.33], [2.25, 3.74, 10.39], [5.45, 3.54, 0.47], [2.51, 8.05, 8.27], [3.75, 4.36, 6.21], [8.15, 10.16, 3.98], [12.06, 2.55, 6.79], [4.94, 7.05, 11.92]]}}, "density": {"method": "The volume that VASP's r²SCAN+rVV10 gave after the learned potential's quench.", "known_error": "It was 4% from the measured density (root mean square) in 45 oxide glasses and dense films.", "g_per_cm3": 5.75}, "thermal_conductivity": {"method": "Calculated by the harmonic theory of Allen and Feldman, in r²SCAN+rVV10 without spin, by our plane-wave PAW DFT code. That relaxed the cell's atoms again at its volume, to 0.003 eV/Å, and found its force constants by perturbation theory, at 500 eV and Γ. They were interpolated to 4×4×4 wavevectors, with the long-ranged forces of the Born charges. A mode's diffusivity sums its couplings to the others by the heat flux, and we gave that sum's delta function a Gaussian's standard deviation of 0.77 meV, which is four spacings of the lower half of the modes. The modes have Bose–Einstein statistics, and the structure is frozen at every temperature. Anharmonicity, the long free paths of sound waves, any electrons' heat and a film's interfaces are left out.", "known_error": "It usually reads low, and it failed its check on films. For about 55 bulk oxide glasses at room temperature, it gave a median 0.8 of the measured value, and 0.65 to 1.1 for eight in ten. About a quarter of those were measured as diffusivities, which we multiplied by our own heat capacities. For 19 oxide and nitride films the median was 0.8 too, but that range was 0.5 to 1.6, and it predicted the changes between one laboratory's films no better than assuming none. In–Zn and In–Ga–Zn oxides read 0.45 to 0.75, and no oxide of Hf or Zr could be checked. Other temperatures are nearly unchecked, and the cold values can be much lower still, as Si₃N₄'s was at 100 K.", "at_300_k_w_per_m_k": 0.501, "along_x_y_and_z_at_300_k_w_per_m_k": [0.497, 0.529, 0.477], "by_temperature_w_per_m_k": {"100 K": 0.307, "150 K": 0.387, "200 K": 0.44, "250 K": 0.476, "300 K": 0.501, "400 K": 0.531, "500 K": 0.548, "600 K": 0.558}}, "dielectric_response": {"method": "Perturbation theory in r²SCAN+rVV10 by our DFT code, on a shifted 2×2×2 mesh, with the ions' part from the harmonic modes at Γ. One soft mode can dominate that part in a cell.", "known_error": "These weren't themselves checked against measurements. In 356 oxide cells both constants were a median 2% above those of a method in VASP, whose static constant erred by about 25% against measured oxides. That one was 1.6 to 1.8 times too high for five of nine films with much La or Zr, and only 0.4 to 0.6 of the four highest measured constants, those of Nb₂O₅, SrTa₂O₆, LaLuO₃ and a bismuth borate.", "electronic_dielectric_constant": 4.07, "static_dielectric_constant": 17.6, "mean_born_charges_e": {"La": 4.17, "O": -2.21, "Te": 3.46}}, "notes_on_the_results": {"remarks": ["1 of the 6 melts showed Bragg peaks at first, and ended amorphous only when cooled again, faster."]}, "run_times": ["r²SCAN+rVV10 relaxation, perturbation theory with a field and Allen–Feldman sums in our DFT code (104 atoms): 1,093 s on 16 vCPUs (AMD EPYC)."]}